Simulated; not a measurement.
{"formula": "Zr6Co2Ni", "space_group": "Immm", "property": "relaxed structure and formation energy", "method": {"name": "r²SCAN", "program": "dft", "known_error": "On magnetic metals in our tests, it missed measured formation enthalpies by 0.08 eV per atom and volumes by 2% on average. Its competing phases and elements may have used any of our builds. Put on one zero, their energies agreed within 0.13 meV per atom in nine of ten, but about one magnetic run in fifty ended in another state."}, "notes": ["A learned potential took the relaxation's first steps, and DFT finished it. No distortion of lower symmetry was looked for, except any that an order of spins or orbitals brings, so the crystal may be unstable against one.", "The hull is built from a list of measured and predicted phases of these elements, in the same method. Most of those were relaxed by a learned potential and then loosely by DFT, which in a few left the potential's cell as it was.", "In our tests the cohesive energies of 22 transition metals missed by 0.4 eV per atom on average, and a compound carries its elements' errors in proportion.", "The states at the Fermi level are averaged over about 0.1 eV.", "A label such as Zr1 counts that element's sites, in the structure's order.", "The formation energy is relative to ω-Zr (lower in r²SCAN than its usual form), ferromagnetic fcc Co (lower in r²SCAN than its usual form) and ferromagnetic fcc Ni.", "Our list of phases has no other structure of this formula, so none was compared.", "r²SCAN puts the magnetic metals Cr, Fe and Co too low in energy beside many of their compounds, so one that has been made can seem unstable, most of all where that element is among its competing phases. In our tests, the formation energies of CoSb, Co₂P, Zr₂Co, HfCo₂, FeGe, FeSi and Cr₃Si lay about 0.1 to 0.2 eV per atom above measured ones, but those of Pt's alloys with Cr or Fe (CrPt₃, FePt, FePt₃ and Fe₃Pt) lay about as far below.", "r²SCAN can give a metal moments that are too large, or that the real one lacks, and can choose the wrong order."], "caution": "Some of these results are doubtful; see the notes after them.", "structure": {"cell": {"a": 8.363, "b": 8.59, "c": 9.459}, "sites": [["Zr", "8l", 0, 0.3071, 0.2259], ["Zr", "8m", 0.1998, 0, 0.17], ["Zr", "8n", 0.2997, 0.317, 0], ["Co", "4g", 0, 0.1576, 0], ["Co", "4i", 0, 0, 0.3658], ["Ni", "2b", 0, 0.5, 0.5], ["Ni", "2d", 0.5, 0, 0.5]], "relaxed_in": "r²SCAN", "before_relaxation": {"source": "a calculated one from the Alexandria database", "space_group": "Immm", "cell": {"a": 8.594, "b": 8.71, "c": 9.143}, "sites": [["Zr", "8l", 0, 0.3086, 0.2379], ["Zr", "8m", 0.2011, 0, 0.1725], ["Zr", "8n", 0.2868, 0.3189, 0], ["Co", "4g", 0, 0.1537, 0], ["Co", "4i", 0, 0, 0.3665], ["Ni", "2b", 0, 0.5, 0.5], ["Ni", "2d", 0.5, 0, 0.5]]}}, "values": {"formation_energy_eV_per_atom": -0.142, "energy_above_hull_meV_per_atom": 101, "cohesive_energy_eV_per_atom": 5.5, "band_gap_eV": 0.0, "states_at_fermi_level_per_eV_per_atom": 0.84, "unenhanced_sommerfeld_coefficient_mJ_per_K2_per_mol_of_atoms": 1.97, "density_g_per_cm3": 7.08, "volume_Å3_per_atom": 18.88, "magnetic_order": "ferromagnetic", "kind_of_order_is_decided_in_this_method": false, "net_moment_μB_per_formula_unit": 0.86, "dimensions_of_bonding": 3, "is_polar": false, "nearest_neighbours_Å": {"Zr–Co": 2.49, "Zr–Ni": 2.7}, "neighbours": {"Zr1": "2 Co at 2.49 and 2.95 Å, 2 Ni at 2.70 and 3.08 Å and 9 Zr at 3.16 to 3.31 Å", "Zr2": "3 Co (1 at 2.49 and 2 at 2.69 Å), 1 Ni at 2.98 Å and 10 Zr at 3.16 to 3.49 Å", "Zr3": "3 Co (2 at 2.62 and 1 at 2.86 Å), 2 Ni at 2.96 and 3.20 Å and 10 Zr at 3.14 to 3.49 Å", "Co1": "8 Zr (2 at 2.49, 4 at 2.69 and 2 at 2.86 Å), 1 Co at 2.71 Å and 1 Ni at 2.94 Å", "Co2": "8 Zr (2 at 2.49, 4 at 2.62 and 2 at 2.95 Å) and 1 Co at 2.54 Å", "Ni1": "12 Zr (4 at 2.98, 4 at 3.08 and 4 at 3.20 Å) [icosahedron]", "Ni2": "8 Zr (4 at 2.70 and 4 at 2.96 Å) and 2 Co at 2.94 Å"}, "lowest_mixture_of_other_formulas": [{"formula": "ZrCo", "space_group": "Pm-3m", "share_of_atoms": 0.444, "formation_energy_eV_per_atom": -0.318, "structure_is_from": "the Materials Project"}, {"formula": "Zr2Ni", "space_group": "I4/mcm", "share_of_atoms": 0.333, "formation_energy_eV_per_atom": -0.305, "structure_is_from": "the Materials Project"}, {"formula": "Zr", "share_of_atoms": 0.222}], "energy_above_that_mixture_meV_per_atom": 101}, "notes_on_the_results": {"notes": ["The magnetic order is undecided, since the lowest states are too close to rank with confidence."]}, "run_times": {"relaxation_and_ground_state": ["The learned potential PET-OMat, first guess at the structure, which DFT may not use (18 atoms): 9 s on 4 vCPUs (Intel Xeon).", "r²SCAN single point, 2 runs (18 atoms): 36 s (5×5×5 k-mesh, light settings) and 53 s (3×3×3 k-mesh, spin-polarised) on 4 vCPUs (Intel Xeon).", "r²SCAN single point, 14 runs (spin-polarised): from 28 s (18 atoms, 5×5×5 k-mesh, light settings) to 3.8 min (36 atoms, 144 k-points) on 16 vCPUs (Intel Xeon), summing to 21 min.", "r²SCAN relaxation (18 atoms, 5×5×5 k-mesh, spin-polarised, 7 steps): 88 s on 16 vCPUs (Intel Xeon).", "r²SCAN single point with band energies (18 atoms, 288 k-points, bands at 153 k-points, spin-polarised): 1.9 min on 16 vCPUs (Intel Xeon).", "Together these used 6.6 vCPU-hours."]}}